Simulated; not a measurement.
{"formula": "Rb3As2Cl9", "space_group": "P-3m1", "property": "spin–orbit splittings at the band edges", "method": {"name": "r²SCAN with spin–orbit coupling", "program": "dft", "known_error": "In our tests on 11 semiconductors with no atom heavier than tellurium, r²SCAN's split-off energies were typically 5% under the measured ones (in Carrier and Wei, arXiv:cond-mat/0403409), while its gaps are usually too narrow, and its spin splittings have had only one test against measurement (Sakano et al., arXiv:1205.3005)."}, "notes": ["The bands, and so the gap, were made self-consistent with spin–orbit coupling, with no atom moved.", "The crystal has an inversion, which with time reversal keeps every level twofold, so no band's spins are split.", "The remaining notes are on the crystal's structure and ground state.", "The gap of a halide in r²SCAN+rVV10 is typically 25 to 35% too narrow, by our tests."], "structure": {"cell": {"a": 7.143, "c": 8.752}, "sites": [["Rb", "1a", 0, 0, 0], ["Rb", "2d", "1/3", "2/3", 0.3229], ["As", "2d", "1/3", "2/3", 0.8086], ["Cl", "3e", 0.5, 0, 0], ["Cl", "6i", 0.1742, 0.8258, 0.6645]], "relaxed_in": "r²SCAN+rVV10", "starting_structure": "a calculated one, made by putting other elements into a structure from the Materials Project or the Crystallography Open Database and relaxing it with the learned potential PET-OMat"}, "values": {"r²SCAN_gap_without_the_coupling_eV": 2.54, "r²SCAN_gap_with_the_coupling_eV": 2.52, "valence_top_at": "Γ", "conduction_bottom_at": "Γ", "valence_spin_splitting_meV": 0, "valence_spin_splitting_coefficient_α_eV_Å": 0, "conduction_spin_splitting_meV": 0, "conduction_spin_splitting_coefficient_α_eV_Å": 0}, "ground_state": {"method": "r²SCAN+rVV10", "program": "dft", "energy_above_hull_meV_per_atom": 0, "magnetic_order": "none"}, "notes_on_the_results": {"notes": ["Without the coupling, neither edge is a threefold level that lies clear of the other bands, so no split-off energy is given."]}, "run_times": {"this_property": ["r²SCAN single point, 2 runs (14 atoms): 5 s (36 k-points) and 11 s (135 k-points) on 4 vCPUs (AMD EPYC).", "r²SCAN single point with band energies, 3 runs (14 atoms, 36 k-points): from 6 s (bands at 11 k-points) to 9 s (bands at 14 k-points) on 4 vCPUs (AMD EPYC), summing to 24 s.", "r²SCAN+SOC single point with band energies (14 atoms, 36 k-points, with a search for the band edges over many further k-points): 13 s on 16 vCPUs (AMD EPYC).", "Together these used 6.1 vCPU-minutes."]}}